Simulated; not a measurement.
{"formula": "Cu8ZnAl2", "space_group": "P-1", "property": "Bader charges", "method": {"name": "r²SCAN, with Bader's analysis of the density", "program": "our DFT code", "known_error": "In our tests on over 100 crystals, our DFT code's and VASP's mean charges of an element differed by 0.01 e in the median, and by about 0.3 e at most, in perchlorates, where our DFT code's match a calculation with all the electrons."}, "notes": ["Sites are numbered by element in the order of the structure's list, and are given only where an element's atoms differ by 0.05 e or more.", "A Bader charge is not an oxidation state: in a salt it's usually smaller, and in an alloy it also counts how the atoms share the space.", "Our own script averages the atoms' charges, and gives any maximum of the density on a bond between two like atoms of a non-metal or metalloid to those atoms.", "Electrons between the atoms, as in an electride, count as an atom's unless the density has a maximum there."], "values": {"mean_charges_e": {"Cu": -0.4, "Zn": 0.05, "Al": 1.59}, "charges_of_unlike_sites_e": {"Cu1": -0.32, "Cu2": -0.44, "Cu3": -0.41, "Cu4": -0.44}, "mean_basin_volumes_Å3": {"Cu": 13.2, "Zn": 12.4, "Al": 7.3}}, "structure": {"cell": {"a": 4.426, "b": 4.474, "c": 6.837, "alpha": 84.07, "beta": 91.66, "gamma": 81.37}, "sites": [["Cu", "2i", 0.0874, 0.4526, 0.1828], ["Cu", "2i", 0.1766, 0.9065, 0.3637], ["Cu", "2i", 0.2713, 0.3647, 0.545], ["Cu", "2i", 0.4562, 0.2732, 0.908], ["Zn", "1a", 0, 0, 0], ["Al", "2i", 0.3733, 0.8145, 0.7221]], "relaxed_in": "r²SCAN", "starting_structure": "a calculated one from the Alexandria database"}, "ground_state": {"method": "r²SCAN", "program": "our DFT code", "energy_above_hull_meV_per_atom": 18, "magnetic_order": "none"}, "run_times": {"this_property": ["Our DFT code, r²SCAN single point with Bader charges (11 atoms, 704 k-points): 39 s on 16 vCPUs (AMD EPYC)."]}}